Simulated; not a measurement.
{"material": "amorphous Si₀.₉Zr₀.₁O₂ on monolayer WS₂", "family": "amorphous insulators on monolayer channels", "design": {"channel": "WS2", "host": "Si", "guest": "Zr", "share": 0.1, "nitrogen": 0}, "what": "one periodic stack of amorphous Si₀.₉Zr₀.₁O₂ and monolayer WS₂, with two interfaces", "formula": "W12Zr4H8O86S24Si37", "method": "A stack is periodic, with one perfect trigonal prismatic sheet of 12 formula units between the two faces of a film of the insulator. The film was melted and quenched alone by the learned potential PET-MAD, with every mass set to 25 u, and four hydrogens on each face, which extra anions balance (two H₂O in an oxide). Restraints kept it within 21 Å, the anions apart, and each hydrogen on an anion near its face. That potential, with D3's dispersion, laid the sheet on the film and set the stack's height. Then r²SCAN+rVV10 relaxed its atoms for up to about eight steps at Γ, and r²SCAN at one other k-point lined up the sheet and the film's middle by the potentials at their atoms. The insulator's edges are medians over 6 cells of the glass alone, which PET-MAD quenched and r²SCAN relaxed. They are from PBE0 with 1/ε∞ of exact exchange, in one snapshot of PET-MAD's zero-point and 300 K vibrations. The sheet is cut from the 2H crystal, as r²SCAN+rVV10 relaxes that. Its edges are the free sheet's in HSE06, each moved as spin–orbit coupling moves r²SCAN's. The code is our DFT code, but for the crystal, the spin–orbit shifts and the glass's ε∞, which are VASP's.", "check_against_measurements": {"summary": "This method failed its check, against 20 barriers for holes by photoemission on MoS₂ and WS₂ of one or more layers. A change of insulator was 1.31 eV off (root mean square), where 0.5 was allowed and predicting no change gives 1.28. The values were 1.0 eV off, and the worst, one each of TiO₂ and ZnO, 2.5 eV. Three changes of channel on silica were 0.95 eV off, against 0.57. Six conduction edges by internal photoemission were from 0.4 eV too low to 1.4 eV too high. These figures are from before hydrogen was tethered to the anions in the melt. The channel's gap, which the barrier for electrons subtracts, is unchecked, as are the density, the permittivity and the bonds.", "properties": {}}, "caveats": ["The barriers rest on the dipoles of the film's faces, which the potential and the assumed amount of hydrogen set, and the standard errors leave that out. The potential feels no long-range field, and nothing keeps a film unpolarised. So a stack's barriers are for the film's middle, between faces whose own can differ by 2 eV. An insulator that is grown on a sheet may meet it quite differently, and its screening of the sheet's gap isn't included.", "A stack has a gap if r²SCAN gives it over 0.3 eV at its one k-point. The others are averaged in, and the mean is unsound if they are the majority.", "By our own rule, a cell is partly crystallised if its cations' strongest Bragg peak is over half a perfect crystal's. Glassy ones have 0.15 to 0.4 of it, and some lie between.", "The hybrid's gaps of these glasses can miss those of real films by about 2 eV either way. Silica's is 9.9 eV against a measured 8.9 (Afanas'ev and Stesmans, 2000).", "The quick quench leaves defects in some films, such as molecules of water, or silicon with under four anions."], "against_photoemission": "This very pair wasn't compared. In the check's SiO₂ on monolayer WS₂, the barrier for holes is 0.97 eV above one group's measured value. In the check's SiO₂ on multilayer WS₂, the insulator's conduction edge over the channel's valence edge is 0.59 eV above one group's measured value, and the barrier for holes is 0.85 eV above one group's measured value. This design may miss by another amount.", "this_stack": {"electron_barrier_ev": 1.974, "hole_barrier_ev": 5.325, "r2scan_gap_at_one_k_point_ev": 1.133}, "mean_of_all_stacks": {"electron_barrier_ev": 2.799, "hole_barrier_ev": 4.501, "percent_with_a_gap": 100.0}, "partly_crystallised": false, "strongest_bragg_peak_of_the_cations": 0.259, "closest_pair_across_without_hydrogen": {"atoms": "S–O", "angstrom": 2.81}, "hydrogens_on_no_anion": 0, "oxygens_with_two_or_more_hydrogens": 1, "silicons_with_under_four_anions": 0, "quench_ps": 13.8, "structure_from_learned_potential": {"lattice_angstrom": [[10.97, 0.0, 0.0], [-5.485, 9.5, 0.0], [0.0, 0.0, 27.362]], "sites_fractional": [["W", 0.1808, 0.6628, 0.0586], ["S", 0.848, 0.3286, 0.0017], ["S", 0.8473, 0.3305, 0.1162], ["W", 0.3485, 0.9966, 0.0593], ["S", 0.0145, 0.6644, 0.0014], ["S", 0.012, 0.6611, 0.1148], ["W", 0.1809, 0.1639, 0.06], ["S", 0.8471, 0.8307, 0.0031], ["S", 0.8473, 0.8292, 0.1165], ["W", 0.3476, 0.4964, 0.0593], ["S", 0.0149, 0.1628, 0.0026], ["S", 0.0147, 0.1639, 0.1174], ["W", 0.5152, 0.83, 0.0586], ["S", 0.1805, 0.4955, 0.0021], ["S", 0.1809, 0.4976, 0.1164], ["W", 0.5141, 0.33, 0.059], ["S", 0.1818, 0.9979, 0.0029], ["S", 0.1813, 0.9961, 0.1164], ["W", 0.6799, 0.6624, 0.0592], ["S", 0.3467, 0.3292, 0.0022], ["S", 0.3489, 0.3308, 0.1166], ["W", 0.8479, 0.9979, 0.06], ["S", 0.5141, 0.6624, 0.0018], ["S", 0.5146, 0.6638, 0.1162], ["W", 0.6811, 0.1632, 0.0592], ["S", 0.3475, 0.8302, 0.0016], ["S", 0.349, 0.8296, 0.115], ["W", 0.8467, 0.4954, 0.0581], ["S", 0.5139, 0.1631, 0.002], ["S", 0.5143, 0.1639, 0.1161], ["W", 0.0142, 0.8297, 0.0594], ["S", 0.6796, 0.4965, 0.0015], ["S", 0.6817, 0.4963, 0.1155], ["W", 0.014, 0.3291, 0.0596], ["S", 0.6824, 0.9973, 0.0021], ["S", 0.6801, 0.9966, 0.1166], ["O", 0.7888, 0.6278, 0.6624], ["Si", 0.2745, 0.1595, 0.2589], ["O", 0.3927, 0.4928, 0.877], ["O", 0.4022, 0.5297, 0.5359], ["O", 0.8297, 0.273, 0.7638], ["O", 0.4799, 0.3105, 0.8587], ["O", 0.5737, 0.7902, 0.8306], ["O", 0.1475, 0.0437, 0.6178], ["Si", 0.1093, 0.1849, 0.4406], ["Si", 0.6569, 0.1802, 0.766], ["O", 0.3976, 0.7194, 0.5991], ["Si", 0.9916, 0.0055, 0.6012], ["Si", 0.5193, 0.9324, 0.6989], ["O", 0.1182, 0.4193, 0.3681], ["O", 0.6587, 0.8234, 0.567], ["Zr", 0.8761, 0.5094, 0.4423], ["O", 0.956, 0.5311, 0.6841], ["O", 0.2529, 0.4946, 0.4558], ["O", 0.9942, 0.4584, 0.8287], ["O", 0.5816, 0.8634, 0.7397], ["Si", 0.6184, 0.88, 0.3398], ["O", 0.8226, 0.7921, 0.7318], ["O", 0.4459, 0.2309, 0.2454], ["O", 0.3498, 0.8432, 0.7004], ["Si", 0.5117, 0.5954, 0.3516], ["Si", 0.5197, 0.1339, 0.2582], ["O", 0.8668, 0.2443, 0.3311], ["Si", 0.9549, 0.1928, 0.5336], ["O", 0.0587, 0.7024, 0.8694], ["O", 0.1054, 0.4721, 0.7459], ["O", 0.3001, 0.2538, 0.557], ["O", 0.9171, 0.3142, 0.5458], ["O", 0.3114, 0.2507, 0.7846], ["O", 0.2616, 0.1736, 0.3179], ["O", 0.8013, 0.6405, 0.8867], ["O", 0.8935, 0.5238, 0.591], ["O", 0.583, 0.7287, 0.3153], ["Si", 0.8373, 0.5071, 0.6461], ["O", 0.4363, 0.9968, 0.2211], ["Si", 0.3496, 0.2865, 0.3595], ["O", 0.4215, 0.1739, 0.6233], ["Si", 0.2884, 0.1176, 0.5851], ["Si", 0.9603, 0.2886, 0.3792], ["O", 0.1394, 0.543, 0.5762], ["O", 0.8171, 0.0489, 0.5147], ["Si", 0.1565, 0.7882, 0.4134], ["Si", 0.5623, 0.7953, 0.6149], ["Si", 0.5071, 0.3163, 0.4453], ["O", 0.4742, 0.8776, 0.3558], ["Si", 0.2717, 0.8916, 0.2378], ["O", 0.5465, 0.5002, 0.7856], ["O", 0.016, 0.9088, 0.9027], ["O", 0.3015, 0.4412, 0.617], ["O", 0.1742, 0.7678, 0.1999], ["O", 0.6872, 0.2018, 0.2572], ["Si", 0.2659, 0.5674, 0.6105], ["O", 0.5893, 0.9327, 0.6462], ["O", 0.6306, 0.6299, 0.3952], ["O", 0.5741, 0.6901, 0.6548], ["Si", 0.9892, 0.3573, 0.7849], ["O", 0.266, 0.0095, 0.5422], ["O", 0.5891, 0.0976, 0.7152], ["O", 0.4401, 0.4378, 0.3308], ["Si", 0.2606, 0.0313, 0.483], ["O", 0.4569, 0.0755, 0.3128], ["O", 0.1998, 0.2295, 0.2289], ["Zr", 0.1386, 0.7, 0.7084], ["O", 0.9438, 0.8244, 0.8156], ["O", 0.1381, 0.0605, 0.4608], ["O", 0.9778, 0.1632, 0.4064], ["Si", 0.2337, 0.5443, 0.4014], ["O", 0.3826, 0.605, 0.3754], ["Zr", 0.4115, 0.6012, 0.8203], ["O", 0.6914, 0.3573, 0.6483], ["O", 0.6904, 0.8893, 0.3939], ["O", 0.8966, 0.3564, 0.4172], ["O", 0.9933, 0.15, 0.5872], ["O", 0.9821, 0.5534, 0.503], ["O", 0.0578, 0.0432, 0.7549], ["O", 0.1937, 0.6635, 0.4103], ["O", 0.0661, 0.2639, 0.7967], ["Si", 0.3889, 0.4145, 0.5742], ["O", 0.2172, 0.5615, 0.6685], ["Si", 0.1076, 0.6296, 0.8284], ["O", 0.4743, 0.2766, 0.3879], ["O", 0.9238, 0.1817, 0.2414], ["O", 0.2615, 0.6446, 0.8338], ["Si", 0.3635, 0.9166, 0.3333], ["O", 0.5023, 0.398, 0.6878], ["Si", 0.787, 0.8909, 0.5267], ["O", 0.7061, 0.9969, 0.3003], ["Si", 0.9825, 0.4822, 0.5536], ["O", 0.3793, 0.5571, 0.7394], ["O", 0.4162, 0.1654, 0.4727], ["O", 0.0541, 0.8149, 0.6862], ["Si", 0.6567, 0.7616, 0.4311], ["O", 0.6065, 0.5362, 0.2203], ["O", 0.512, 0.699, 0.4629], ["O", 0.6729, 0.3986, 0.4561], ["O", 0.0793, 0.2411, 0.4932], ["Si", 0.9551, 0.7688, 0.8695], ["O", 0.5799, 0.2712, 0.778], ["O", 0.1844, 0.3008, 0.7114], ["Si", 0.8078, 0.1589, 0.2788], ["O", 0.5374, 0.4363, 0.5947], ["Si", 0.9006, 0.7932, 0.6791], ["O", 0.6266, 0.0566, 0.8064], ["O", 0.1059, 0.704, 0.7775], ["O", 0.2425, 0.2741, 0.4034], ["O", 0.9254, 0.9029, 0.5539], ["O", 0.8144, 0.9729, 0.7937], ["O", 0.8937, 0.9129, 0.6472], ["Si", 0.6481, 0.923, 0.7941], ["O", 0.4546, 0.4244, 0.4632], ["Si", 0.2256, 0.4647, 0.713], ["O", 0.2429, 0.9015, 0.3706], ["Si", 0.157, 0.2115, 0.7629], ["O", 0.986, 0.7034, 0.4122], ["O", 0.7709, 0.8088, 0.4756], ["Si", 0.5365, 0.3343, 0.6385], ["O", 0.2785, 0.8141, 0.2874], ["Si", 0.4807, 0.3321, 0.7993], ["Si", 0.9127, 0.911, 0.7759], ["Zr", 0.5812, 0.588, 0.7116], ["O", 0.2236, 0.8791, 0.4629], ["Si", 0.4061, 0.5364, 0.4769], ["O", 0.2035, 0.9914, 0.2462], ["H", 0.1642, 0.6773, 0.2069], ["H", 0.6827, 0.5222, 0.2102], ["H", 0.5415, 0.4481, 0.2358], ["H", 0.1026, 0.2115, 0.2363], ["H", 0.7278, 0.6635, 0.8898], ["H", 0.9904, 0.896, 0.9368], ["H", 0.5707, 0.3374, 0.8727], ["H", 0.4166, 0.4195, 0.8826]]}, "structure_after_r2scan": {"lattice_angstrom": [[10.97, 0.0, 0.0], [-5.485, 9.5, 0.0], [0.0, 0.0, 27.362]], "sites_fractional": [["W", 0.2029, 0.6524, 0.0538], ["S", 0.8698, 0.3179, 0.9964], ["S", 0.8692, 0.3191, 0.1114], ["W", 0.3705, 0.9856, 0.0544], ["S", 0.036, 0.6529, 0.9965], ["S", 0.0333, 0.6487, 0.1104], ["W", 0.2026, 0.153, 0.0548], ["S", 0.8684, 0.8194, 0.9983], ["S", 0.8692, 0.8186, 0.1123], ["W", 0.3697, 0.486, 0.0544], ["S", 0.0361, 0.1522, 0.9973], ["S", 0.0364, 0.1533, 0.1124], ["W", 0.537, 0.819, 0.0539], ["S", 0.2029, 0.4855, 0.9968], ["S", 0.2028, 0.4862, 0.1117], ["W", 0.5356, 0.3187, 0.0543], ["S", 0.2032, 0.9861, 0.998], ["S", 0.2034, 0.9859, 0.1119], ["W", 0.7019, 0.6514, 0.0548], ["S", 0.3687, 0.3189, 0.9971], ["S", 0.3699, 0.3197, 0.1121], ["W", 0.8698, 0.9867, 0.0551], ["S", 0.5366, 0.652, 0.9968], ["S", 0.5359, 0.6526, 0.1119], ["W", 0.703, 0.1523, 0.0541], ["S", 0.3702, 0.8193, 0.9966], ["S", 0.371, 0.8186, 0.111], ["W", 0.8685, 0.4843, 0.0532], ["S", 0.5362, 0.1523, 0.9968], ["S", 0.5369, 0.1527, 0.1116], ["W", 0.0358, 0.8184, 0.0548], ["S", 0.701, 0.4849, 0.9967], ["S", 0.7033, 0.4844, 0.1114], ["W", 0.0363, 0.3189, 0.0544], ["S", 0.7041, 0.986, 0.9969], ["S", 0.7023, 0.986, 0.1119], ["O", 0.7817, 0.6298, 0.6626], ["Si", 0.2714, 0.1654, 0.26], ["O", 0.374, 0.4864, 0.8795], ["O", 0.3914, 0.5301, 0.5367], ["O", 0.819, 0.2754, 0.7654], ["O", 0.4665, 0.3082, 0.8608], ["O", 0.5632, 0.7903, 0.832], ["O", 0.1394, 0.0411, 0.6168], ["Si", 0.105, 0.1839, 0.4422], ["Si", 0.6463, 0.1803, 0.7676], ["O", 0.3891, 0.719, 0.6004], ["Si", 0.9836, 0.0056, 0.6014], ["Si", 0.5118, 0.9336, 0.7], ["O", 0.1087, 0.4139, 0.3693], ["O", 0.6506, 0.8234, 0.5685], ["Zr", 0.8758, 0.5142, 0.4426], ["O", 0.9484, 0.5322, 0.6844], ["O", 0.2443, 0.4934, 0.4565], ["O", 0.9852, 0.4626, 0.8293], ["O", 0.5721, 0.8635, 0.741], ["Si", 0.6091, 0.8821, 0.3402], ["O", 0.8138, 0.7936, 0.7322], ["O", 0.4439, 0.2388, 0.2479], ["O", 0.3424, 0.8447, 0.7008], ["Si", 0.4997, 0.5972, 0.352], ["Si", 0.5175, 0.1416, 0.26], ["O", 0.8494, 0.2401, 0.337], ["Si", 0.9472, 0.1932, 0.5342], ["O", 0.0567, 0.71, 0.8696], ["O", 0.0941, 0.4722, 0.7464], ["O", 0.2927, 0.2544, 0.5576], ["O", 0.9107, 0.3159, 0.5461], ["O", 0.3011, 0.2523, 0.7864], ["O", 0.2569, 0.1724, 0.3197], ["O", 0.8084, 0.6719, 0.8923], ["O", 0.8822, 0.5218, 0.5915], ["O", 0.5731, 0.7304, 0.3159], ["Si", 0.8287, 0.5085, 0.6469], ["O", 0.4386, 0.0076, 0.2219], ["Si", 0.3437, 0.2883, 0.3603], ["O", 0.4129, 0.1773, 0.625], ["Si", 0.2827, 0.1188, 0.5855], ["Si", 0.9515, 0.2847, 0.3826], ["O", 0.1291, 0.5434, 0.5787], ["O", 0.8081, 0.0496, 0.5159], ["Si", 0.1494, 0.7898, 0.414], ["Si", 0.5538, 0.7955, 0.6163], ["Si", 0.5054, 0.3224, 0.4458], ["O", 0.4639, 0.8769, 0.3564], ["Si", 0.2727, 0.9006, 0.2358], ["O", 0.5358, 0.4995, 0.7876], ["O", 0.0431, 0.9385, 0.8968], ["O", 0.2917, 0.4399, 0.6178], ["O", 0.1815, 0.7816, 0.1959], ["O", 0.6851, 0.2101, 0.2608], ["Si", 0.2573, 0.5672, 0.6119], ["O", 0.5818, 0.9336, 0.6474], ["O", 0.618, 0.6306, 0.3959], ["O", 0.5647, 0.6903, 0.6567], ["Si", 0.979, 0.3596, 0.7863], ["O", 0.2679, 0.0129, 0.5427], ["O", 0.5802, 0.0984, 0.7166], ["O", 0.4274, 0.4396, 0.3318], ["Si", 0.2612, 0.0344, 0.4834], ["O", 0.4515, 0.0782, 0.3141], ["O", 0.1979, 0.239, 0.2321], ["Zr", 0.1314, 0.7013, 0.709], ["O", 0.9333, 0.823, 0.8158], ["O", 0.1354, 0.0611, 0.4631], ["O", 0.9717, 0.1594, 0.4085], ["Si", 0.2219, 0.5417, 0.4022], ["O", 0.371, 0.6082, 0.3761], ["Zr", 0.4029, 0.5996, 0.8238], ["O", 0.6822, 0.3594, 0.6499], ["O", 0.6807, 0.8914, 0.3947], ["O", 0.8957, 0.3557, 0.4226], ["O", 0.9851, 0.1503, 0.588], ["O", 0.9773, 0.559, 0.5046], ["O", 0.0479, 0.0448, 0.7562], ["O", 0.1714, 0.6538, 0.4119], ["O", 0.0555, 0.2657, 0.7979], ["Si", 0.3801, 0.4153, 0.5748], ["O", 0.2117, 0.5629, 0.6701], ["Si", 0.1009, 0.6332, 0.8292], ["O", 0.4728, 0.2848, 0.3884], ["O", 0.9258, 0.1916, 0.2483], ["O", 0.2533, 0.6448, 0.834], ["Si", 0.356, 0.9176, 0.3323], ["O", 0.495, 0.4025, 0.6894], ["Si", 0.7772, 0.8909, 0.5274], ["O", 0.697, 0.9989, 0.3009], ["Si", 0.9742, 0.4833, 0.5544], ["O", 0.3695, 0.5585, 0.7421], ["O", 0.4153, 0.1704, 0.473], ["O", 0.046, 0.816, 0.6871], ["Si", 0.646, 0.7631, 0.4315], ["O", 0.5936, 0.5343, 0.2162], ["O", 0.5021, 0.7008, 0.464], ["O", 0.6718, 0.4051, 0.4567], ["O", 0.0731, 0.2401, 0.4947], ["Si", 0.9616, 0.7863, 0.8711], ["O", 0.5684, 0.2703, 0.7797], ["O", 0.1759, 0.3022, 0.7131], ["Si", 0.8019, 0.1638, 0.2823], ["O", 0.5289, 0.4389, 0.5958], ["Si", 0.8926, 0.7945, 0.6799], ["O", 0.6161, 0.0563, 0.8076], ["O", 0.0998, 0.7063, 0.7776], ["O", 0.2382, 0.2739, 0.4054], ["O", 0.916, 0.9027, 0.5544], ["O", 0.8039, 0.9727, 0.7945], ["O", 0.887, 0.9151, 0.648], ["Si", 0.6375, 0.9225, 0.7957], ["O", 0.4508, 0.4279, 0.4651], ["Si", 0.2172, 0.4661, 0.715], ["O", 0.2328, 0.8967, 0.3698], ["Si", 0.147, 0.2128, 0.7647], ["O", 0.9789, 0.7119, 0.4149], ["O", 0.7597, 0.809, 0.4763], ["Si", 0.5279, 0.3379, 0.64], ["O", 0.2745, 0.8192, 0.2855], ["Si", 0.4702, 0.3318, 0.802], ["Si", 0.9029, 0.9115, 0.777], ["Zr", 0.5725, 0.5913, 0.7145], ["O", 0.2259, 0.8833, 0.4624], ["Si", 0.3982, 0.5375, 0.4776], ["O", 0.2033, 0.9991, 0.2454], ["H", 0.1655, 0.6888, 0.203], ["H", 0.6896, 0.556, 0.22], ["H", 0.539, 0.4376, 0.2271], ["H", 0.1005, 0.2203, 0.2394], ["H", 0.7727, 0.6994, 0.9198], ["H", 0.0961, 0.9533, 0.9268], ["H", 0.5507, 0.3216, 0.8767], ["H", 0.3932, 0.4138, 0.8907]]}, "definitions": "The barrier for holes is the channel's valence edge less the insulator's, and that for electrons is the insulator's conduction edge less the channel's. By our own rule, the glass's valence edge passes over one filled level for every 20 anions, which in oxides usually puts it 0.2 to 0.7 eV under the highest, and with nitrogen can put it further. Its conduction edge passes over up to as many empty levels that are spread over fewer than ten atoms.", "run_times": ["r²SCAN and HSE06 on the channel in our DFT code, 2 runs (3 to 12 atoms): 22 to 28 s each on 16 vCPUs (AMD EPYC, Intel Xeon).", "melt, quench and vibrations of the glass with PET-MAD, 6 runs (114 atoms): 2,374 to 2,482 s each on 4 vCPUs (AMD EPYC).", "r²SCAN relaxation of the glass in our DFT code, 6 runs (114 atoms): 124 to 277 s each on 16 vCPUs (AMD EPYC, Intel Xeon).", "levels of the glass in our DFT code, once with HSE06 and twice with dielectric-dependent PBE0, 6 runs (114 atoms): 188 to 464 s each on 16 vCPUs (AMD EPYC, Intel Xeon).", "melt and quench of the film with PET-MAD, 16 runs (135 atoms): 1,825 to 2,632 s each on 4 vCPUs (AMD EPYC).", "relaxation of the sheet on the film with PET-MAD and D3, 16 runs (171 atoms): 343 to 940 s each on 4 vCPUs (AMD EPYC).", "r²SCAN+rVV10 relaxation of the stack in our DFT code, 16 runs (171 atoms): 66 to 147 s each on 16 vCPUs (AMD EPYC, Intel Xeon)."]}